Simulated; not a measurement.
{"formula": "Y2SiCl2", "space_group": "P-3m1", "property": "lattice thermal conductivity", "of": {"temperature_K": 600}, "method": {"name": "the phonons' Boltzmann equation with three-phonon, four-phonon and isotope scattering but none by electrons, and wave-like tunnelling between branches, on forces from r²SCAN+rVV10", "program": "The DFT code, phono3py 4.13 and FourPhonon 1.3, with our own scripts for the force constants", "known_error": "In our test of r²SCAN+rVV10 near 300 K on 14 crystals of layers or chains, and none of molecules, it was typically a factor of 1.4 from the measured value, and mostly too high. None of those was a metal or a magnet, or held hydrogen."}, "notes": ["The crystal is taken as perfectly ordered, and any mixing of its elements on one kind of site, as in a solid solution, would usually lower the conductivity, and greatly if their masses differ widely.", "The conductivity is a mean over directions, for the perfect lattice as it is at 0 K, whether or not that survives to this temperature.", "The force constants were fitted to the forces in 114 randomly displaced supercells, without the long-range forces of Born charges, for which the crystal's gap in r²SCAN+rVV10 is too narrow.", "Across weak bonds the value is the least sure: in three layered crystals, other random supercells moved it by 11 to 24%, and the ratio of the best direction to the worst by up to 37%.", "The strongest bonds set the cubic forces' share, which says little of a loosely held atom.", "The carriers' medians are weighted by the heat that each mode carries, and that of the free path needn't be the product of the other two. These medians follow whichever modes still carry the heat, so more scattering can raise them.", "The carriers' speed along a direction is only its part that way, and the figures that name no direction are of the mean.", "Branches are counted from the lowest at each wavevector.", "The phonons' mesh has 2,527 wavevectors, and a listed mode's share of the heat is that of all its equivalent wavevectors together. The modes nearest Γ also stand for the longer waves that the mesh misses, so their shares, and those of the lowest frequencies, depend on the mesh.", "Tunnelling between branches is in the conductivity, and is left out of the shares of the heat and of the medians.", "As calculated, the crystal has no gap, or one of under 0.1 eV. Heat that electrons carry, which is most of a good metal's, is left out, and so is their scattering of phonons.", "The heat capacity and the diffusivity too are the vibrations' alone.", "Wavevectors q are in the reciprocal axes of the conventional cell."], "caution": "Some of these results are doubtful; see the notes after them.", "structure": {"cell": {"a": 4.048, "c": 9.184}, "sites": [["Y", "2d", "1/3", "2/3", 0.1759], ["Si", "1a", 0, 0, 0], ["Cl", "2d", "1/3", "2/3", 0.6546]], "relaxed_in": "r²SCAN+rVV10", "starting_structure": "a calculated one from the Open Quantum Materials Database"}, "values": {"conductivity_W_per_m_K": 3.7, "conductivity_by_axis_W_per_m_K": {"a": 5.2, "b": 5.2, "c": 0.64}, "isotopically_pure_conductivity_W_per_m_K": 3.7, "conductivity_in_100_nm_grains_W_per_m_K": 2.9, "conductivity_by_axis_within_one_100_nm_grain_W_per_m_K": {"a": 4.2, "b": 4.2, "c": 0.44}, "frequency_below_which_heat_is_carried_in_100_nm_grains_cm-1": {"50%": 78, "90%": 154}, "percent_of_heat_by_the_lowest_three_branches_in_100_nm_grains": 77, "lattice_thermal_diffusivity_mm2_per_s": 2.3, "isochoric_heat_capacity_MJ_per_m3_K": 1.56, "heat_carriers": {"median_free_path_nm": 16, "median_speed_km_per_s": 2.5, "median_lifetime_ps": 6.4, "percent_of_heat_capacity_that_carries_half_the_heat": 3.5}, "heat_carriers_along_the_best_direction": {"median_speed_km_per_s": 2.2, "median_lifetime_ps": 6.2, "percent_of_heat_capacity_that_carries_half_the_heat": 2.3}, "heat_carriers_along_the_worst_direction": {"median_speed_km_per_s": 1.1, "median_lifetime_ps": 20, "percent_of_heat_capacity_that_carries_half_the_heat": 0.13}, "frequency_below_which_heat_is_carried_cm-1": {"50%": 72, "90%": 137}, "percent_of_heat_by_frequency_cm-1": {"0 to 50": 32, "50 to 100": 44, "100 to 150": 16, "150 to 200": 2, "200 to 250": 1, "250 to 300": 3, "over 300": 2}, "percent_of_heat_by_branch": {"1": 24, "2": 25, "3": 32, "4": 4, "5": 3, "6": 3, "7 to 15": 8}, "modes_that_carry_the_most_heat": [{"branch": 3, "at": "q = (1/19, 0, 0)", "equivalent_wavevectors": 6, "frequency_cm-1": 25, "speed_km_per_s": 5.0, "lifetime_ps": 41, "percent_of_heat": 3.8}, {"branch": 3, "at": "q = (1/19, 0, 1/7)", "equivalent_wavevectors": 6, "frequency_cm-1": 28, "speed_km_per_s": 4.4, "lifetime_ps": 28, "percent_of_heat": 1.9}, {"branch": 2, "at": "q = (1/19, 0, 0)", "equivalent_wavevectors": 6, "frequency_cm-1": 15, "speed_km_per_s": 2.9, "lifetime_ps": 52, "percent_of_heat": 1.7}, {"branch": 3, "at": "q = (0, 1/19, 1/7)", "equivalent_wavevectors": 6, "frequency_cm-1": 28, "speed_km_per_s": 4.4, "lifetime_ps": 16, "percent_of_heat": 1.1}, {"branch": 3, "at": "q = (1/19, 1/19, 1/7)", "equivalent_wavevectors": 12, "frequency_cm-1": 44, "speed_km_per_s": 4.5, "lifetime_ps": 9.7, "percent_of_heat": 1.1}, {"branch": 2, "at": "q = (0, 1/19, 1/7)", "equivalent_wavevectors": 6, "frequency_cm-1": 18, "speed_km_per_s": 2.6, "lifetime_ps": 42, "percent_of_heat": 1.0}, {"branch": 3, "at": "q = (1/19, 1/19, 0)", "equivalent_wavevectors": 6, "frequency_cm-1": 43, "speed_km_per_s": 4.7, "lifetime_ps": 12, "percent_of_heat": 0.8}, {"branch": 1, "at": "q = (1/19, 0, 0)", "equivalent_wavevectors": 6, "frequency_cm-1": 10, "speed_km_per_s": 2.1, "lifetime_ps": 44, "percent_of_heat": 0.7}], "heat_capacity_weighted_anharmonic_linewidth_percent_of_frequency": 2.6, "that_linewidth_without_four_phonon_scattering_percent": 1.3, "cubic_forces_at_classical_thermal_displacements_percent_of_harmonic": 28, "four_phonon_percent_of_heat_carrying_phonons_scattering": 13, "tunnelling_percent_of_conductivity": 3}, "ground_state": {"method": "r²SCAN+rVV10", "program": "dft", "energy_above_hull_meV_per_atom": 0, "magnetic_order": "none"}, "notes_on_the_results": {"notes": ["The conductivity would be 20% higher without four-phonon scattering, and 4% lower in the relaxation-time approximation.", "Our own correction for the longest sound waves, which phono3py's mesh samples poorly, gives 5% of the conductivity.", "The grains' walls are taken to scatter every phonon. The conductivity in grains includes 0.10 W/(m K) of tunnelling, which was calculated again with the walls' scattering added to the modes' widths. The values by axis within one grain include tunnelling.", "By the fitted force constants, the lowest optical mode at Γ is 101 cm⁻¹, moving the atoms mostly perpendicular to c, with 63% of its kinetic energy on Y and 37% on Cl; and the lowest mode of the waves that double the cell, at A, is 23 cm⁻¹, moving the atoms mostly perpendicular to c, with 67% of its kinetic energy on Y, 22% on Cl and 10% on Si. Under 40 cm⁻¹ the fit can be off by tens of cm⁻¹, and can hide a weak instability. A mode can be low because its atoms are heavy, so these shares needn't show which atom is held most loosely.", "A separate calculation of its harmonic spectrum, by frozen waves, found no imaginary mode at its own wavevectors.", "The remaining notes are on the crystal's structure and ground state.", "In r²SCAN+rVV10, a gap as narrow as this crystal's is often half the real one, or less."]}, "run_times": {"this_property": ["Drawing of randomly displaced supercells: 1 s on 4 vCPUs (AMD EPYC).", "r²SCAN+rVV10 single point, 118 runs: from 5 s (20 atoms, 3×3×3 k-mesh) to 45 s (30 atoms, 72 k-points) on 16 vCPUs, summing to 24 min.", "phono3py and FourPhonon, phonon Boltzmann transport with three-phonon scattering and randomly sampled four-phonon processes, after a fit of force constants to given forces (5 atoms, 2,527 three-phonon q-points): 3.1 min on 16 vCPUs (AMD EPYC).", "Together these used 7.3 vCPU-hours."]}}